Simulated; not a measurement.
{"formula": "CaLa2Mg3", "space_group": "P4/mmm", "property": "dilute substitutional solute", "of": {"solute": "Si"}, "method": {"name": "r²SCAN supercell, relaxed in a fixed cell and corrected for its strain", "program": "dft", "known_error": "In pure non-magnetic metals, plain r²SCAN missed 22 measured heats of solution by 0.13 eV on average and up to 0.5, 32 changes of volume by 0.6 Å³ and up to 3.8, with transition metals' the worst, and 18 bindings with a vacancy by 0.07 eV and up to 0.2, and all three heats at saturation were 0.3 to 0.7 eV too high; no compound was checked."}, "notes": ["One atom of Si took the place of one of Mg or Ca or La in a supercell of 48 atoms that repeats every 11.3 Å, and the atoms were relaxed in the fixed cell. Each of four unlike sites was calculated.", "An element's sites are numbered in the order in which the structure lists them."], "caution": "Some of these results are doubtful; see the notes after them.", "structure": {"cell": {"a": 3.988, "c": 11.915}, "sites": [["Ca", "1a", 0, 0, 0], ["La", "2g", 0, 0, 0.3376], ["Mg", "1d", 0.5, 0.5, 0.5], ["Mg", "2h", 0.5, 0.5, 0.1674]], "relaxed_in": "r²SCAN", "starting_structure": "a calculated one from the Alexandria database"}, "values": {"replaces": "Mg", "site": ["Mg", "1d", 0.5, 0.5, 0.5], "heat_of_solution_from_its_element_eV": -1.11, "chemical_potential_of_the_replaced_atom_for_that_heat_from_its_element_eV": -0.23, "heat_of_solution_at_saturation_eV": 0.73, "change_of_volume_Å3_per_solute_atom": -16.1}, "ground_state": {"method": "r²SCAN", "program": "dft", "energy_above_hull_meV_per_atom": 14, "magnetic_order": "none"}, "notes_on_the_results": {"notes": ["Its heat of solution on Mg1 is −1.11 eV, counted from Si (space group Fd-3m), so dissolving it gives off heat. That is for the growth of the host that favours the solute most, with a chemical potential, counted from the element at 0 K, of −0.23 eV for Mg, in equilibrium with elemental Ca, solid LaMg from the Materials Project and solid CaLaMg₂ from the Materials Project. The heat would be −0.98 eV on Mg2, 1.04 eV on Ca and 1.17 eV on La, in the growth that favours each. At saturation the heat on Mg1 is 0.73 eV, with chemical potentials, counted from the elements at 0 K, of −1.81 eV for Si and −0.20 eV for Mg, in equilibrium with solid LaMg from the Materials Project, solid CaLaMg₂ from the Materials Project, solid LaMg₂ from the Materials Project and solid CaLa₂Si₂ (structure by analogy). That heat depends on how stable solid CaLa₂Si₂ really is, for which only a predicted structure was used. The higher the heat at saturation, the less dissolves.", "With the Si on Mg1, relaxing moves the nearest atoms: 8 La by 0.17 Å inwards; 6 Mg by 0.10 to 0.23 Å outwards. The Si stays on the site, and as nearest neighbours has 8 La at 3.25 Å and 6 Mg at 4.09 to 4.19 Å. By the cell's stress and the host's bulk modulus, each atom of Si would shrink the crystal by 16.1 Å³, or 51% of a mean atom's volume. For the fixed cell's strain, 0.01 eV has been taken off its energy there. This state has no moments, and no run started with one on the solute.", "On Mg2 the Si would change the volume by −21.9 Å³, and has 4 Ca at 3.22 Å, 4 La at 3.27 Å and 6 Mg at 4.08 to 4.27 Å. On La it would change the volume by −29.9 Å³, and has 8 Mg at 3.03 to 3.08 Å, 5 La at 3.65 to 3.98 Å and 1 Ca at 4.43 Å.", "With the Si on Ca, a check fails. Of the 33 atoms over 5.6 Å away, it moves 1 by more than the 0.5 Å that is allowed. The largest such move is La's 0.56 Å, so the supercell may be too small for it, or the crystal unstable. That bears only on a much dearer site's figure.", "No site between the atoms was calculated. Each cell was relaxed again after the Si had been pushed 0.3 Å off its place, so that no symmetry could hold it. That lowered the cell's energy by 0.15 eV for the lone Si on Ca, and the results above are for that form. A lower form may still have been missed. Zero-point motion and the entropy of vibrations are left out."]}, "run_times": {"this_property": ["Choice of a supercell: 2 s on 16 vCPUs (Intel Xeon).", "r²SCAN single point, 3 runs (6 atoms, 1,000 k-points): 19 to 25 s each on 4 vCPUs (Intel Xeon), summing to 69 s.", "r²SCAN single point, 6 runs (48 atoms, 5×5×5 k-mesh): 51 s to 5.2 min each on 16 vCPUs, summing to 11 min.", "r²SCAN relaxation in a fixed cell, 13 runs (48 atoms, 3×3×3 k-mesh): from 28 s (4 steps) to 5.7 min (12 steps) on 16 vCPUs, summing to 24 min.", "Together these used 9.6 vCPU-hours.", "Its runs, timed or not, include those on the perfect crystal, but not any shared ones behind its elements' energies and its competing phases."]}}